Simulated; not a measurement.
{"formula": "SiC", "crystal": "4H-SiC", "space_group": "P6_3mc", "property": "how much a point defect lowers the lattice thermal conductivity", "of": {"defect": "Ga on C's site", "site": "2b (0.3333, 0.6667, 0.4381)", "charge": 1, "unpaired_electrons": 2, "guest's_distance_from_that_site_in_r²SCAN_Å": 0.07, "masses_amu": {"Ga": 69.7, "C": 12.0}, "1e20_per_cm3_as_percent_of_the_atoms": 0.1}, "series": ["Defects on C's site in 4H-SiC, at a charge of +1, as scatterers of heat", "Ga on C's site in 4H-SiC, at each charge, as a scatterer of heat", "Ga on C's site in different crystals, at a charge of +1, as a scatterer of heat"], "method": {"programs": "VASP 6.6.1 for the forces, phono3py 4.13 for three-phonon scattering and the Boltzmann equation, FourPhonon 1.3 for four-phonon scattering, and our own scripts for the sum over the three lowest branches, isotope scattering (by Tamura's formula), relaxations, force constants and T-matrix", "steps": ["The defect's spin and starting structure were taken from a separate search of ours in VASP, among several structures. By that search's energies in r²SCAN, set against HSE06's band edges, this is its stable charge for Fermi levels from 0.72 to 1.32 eV above the valence-band top, in a gap of 3.14 eV.", "It was relaxed in r²SCAN in supercells of 72 and 256 sites, and from r²SCAN's structure in HSE06 and in PBEsol in 72, each at that method's own lattice constants, in a uniform background charge, with its spin held. Since one k-point can distort a defect in the small supercell, r²SCAN relaxed it there with 3 symmetric ones, and the force that one alone then leaves was taken out of the other two methods' relaxations. Its distances and stretching constants are given for the large supercell in r²SCAN, and for the small one in the other two. ", "In each of those, force constants were calculated for the guest and its first neighbours, and for any far-moved or spin-bearing atoms and their neighbours, by moves of ±0.02 Å, with symmetry used for equivalent atoms. In r²SCAN's small supercell that was done for the nearest 17 atoms, out to about the second neighbours, and every method takes the outer ones' part from there. HSE06 and PBEsol take the change from the small supercell to the large one from r²SCAN. Further out, to about 8 Å, the change in the force constants comes from the defect's strain and the pure crystal's third-order constants.", "Each phonon's rate of scattering is the T-matrix's, which holds to all orders for one defect in an endless crystal (after Mingo and others, 2010). It's averaged over the defect's orientations, multiplied by the concentration, and added to the phonon's other rates. A rate that is given for a frequency is a weighted mean over the phonons within about 12% of it, each scaled to it as the fourth power (or within about 20% and as the square, for the pure crystal's). So near a sharp resonance it can be far from the rate at that very frequency. Mass and bonds interfere, so their separate parts don't add up to the whole. A resonance here is a frequency at which one scattering channel's phase shift rises through an odd multiple of π/2, where that channel scatters as strongly as it can. It may be sharp or very broad, and is counted only if the shift goes on by at least 0.1π before it falls back. The shifts are found with the crystal's spectrum smoothed over about 0.2% of its highest frequency, so a resonance that needs a sharper feature of that spectrum, such as a flat band's edge, isn't counted. In 200 tests on coarser grids of frequencies and wavevectors, 96% gave the same result within 3%. In the others the lowest resonance moved by up to 60%, or was found on only one grid.", "The pure crystal was relaxed in each method, at 0 K and with no thermal expansion. HSE06's was relaxed in r²SCAN with the hybrid's change in the forces and stress added, as found in a supercell of 72 atoms.", "Its harmonic force constants come from moving each atom by ±0.02 Å, in r²SCAN in a supercell of 256 atoms. HSE06's and PBEsol's are those, plus the method's own difference from r²SCAN in 72 atoms. Each supercell has one k-point, away from Γ, and a cutoff of 420 eV. The dipoles' long-range part has VASP's Born charges in PBEsol, and the electronic permittivity in r²SCAN from our DFT code. It's multiplied by 1.02 in HSE06 and 0.92 in PBEsol, as fitted to their distant force constants.", "Its third- and fourth-order constants were fitted to the forces in small, randomly shaken supercells, in r²SCAN and in PBEsol. HSE06 has no fit of its own. It takes r²SCAN's, with the third order multiplied by 1.03, the ratio of the two methods' cubic forces in one shaken supercell.", "The conductivity is the lattice's alone, with three-phonon, four-phonon and natural isotope scattering, and is a mean over directions unless one is named. Relaxation times were summed over a mesh of 3,703 wavevectors, except in the three lowest branches, which our own script summed over 6,000 distinct ones that crowd towards Γ. There the three- and four-phonon rates are interpolated, with the three-phonon ones near Γ calculated on meshes two and four times as fine. For longer waves than were calculated, both are taken to fall as the square of the frequency. What the full solution of the Boltzmann equation adds to the relaxation times' result was taken from a mesh of 1,125 wavevectors, and the tunnelling between branches was added."], "known_error": "This method missed our pass mark against measurements at 300 K. For 11 impurities that give few free carriers, r²SCAN's added thermal resistivity is typically off by a factor of 1.6, either way, where the mark was 1.5. The worst three are off by 2.5 to 3, and the conductivity itself typically by 22%. Of 21 pairs of their samples that differ clearly, 15 are in the right order. A twelfth impurity gave no result. It's much worse for dopants that give free carriers. For five in Si, 3C-SiC and GaN, the measured added resistivity is typically four times r²SCAN's, and can be far more, probably because the carriers' own scattering is left out. So these values aren't those of a crystal with that many free carriers. The change in the force constants is cut off beyond the nearest atoms, in every method alike. Against r²SCAN's own forces for a frozen sound wave, on ten dopants, that put the bonds' part of the scattering off by about 10% in the middle of the acoustic band, and by a typical factor of 1.5 (2.7 at worst) at the lowest frequencies tested, either way. Against published calculations of 12 defects, r²SCAN's added resistivity is within 40% for nine. For three shallow dopants it's about two to four times smaller than theirs, which we haven't explained."}, "results": {"r²SCAN": {"mean_conductivity_at_300_K_without_free_carriers_W_per_m_K": {"pure": 412, "1e17 per cm³": 407, "1e18 per cm³": 374, "1e19 per cm³": 268, "1e20 per cm³": 124, "1e21 per cm³": 39.2}, "defects_per_cm3_that_lower_it_by": {"a tenth": 1.1e+18, "half": 2.6e+19}, "with_1e20_defects_per_cm3": {"fall_at_300_K_percent": 70, "added_thermal_resistivity_at_300_K_m_K_per_kW": 5.6, "conductivity_at_300_K_with_part_of_the_scattering_W_per_m_K": {"the change of mass alone": 194, "the change of the bonds alone": 153}, "other_conductivities_W_per_m_K": {"across c, at 300 K": {"pure": 438, "with_defects": 126}, "along c, at 300 K": {"pure": 360, "with_defects": 121}, "at 200 K": {"pure": 898, "with_defects": 190}, "at 400 K": {"pure": 260, "with_defects": 96.4}, "at 600 K": {"pure": 150, "with_defects": 69.6}, "with boundaries that limit free paths to 20 nm, at 300 K": {"pure": 32.1, "with_defects": 21.8}, "with boundaries that limit free paths to 100 nm, at 300 K": {"pure": 93.8, "with_defects": 40.4}, "with boundaries that limit free paths to 1000 nm, at 300 K": {"pure": 233, "with_defects": 62.3}}, "below_which_half_of_the_heat_is_carried_by_relaxation_times_at_300_K": {"frequency_THz": {"pure": 5.1}, "free_path_nm": {"pure": 700}}, "mean_scattering_rates_of_phonons_at_300_K_per_ns": {"2 THz": {"by_their_mass_alone": 0.34, "in_the_pure_crystal": 1.9}, "3 THz": {"in_the_pure_crystal": 6.6}, "4 THz": {"by_their_mass_alone": 9.7, "in_the_pure_crystal": 6.6}, "6 THz": {"in_the_pure_crystal": 22}, "8 THz": {"in_the_pure_crystal": 30}, "12 THz": {"by_their_mass_alone": 60, "in_the_pure_crystal": 100}}}, "lowest_resonance": {"frequency_THz": 4.2}, "the_guest's_neighbours": [{"to": "1 Si", "distance_Å": 2.16, "stretching_constant_eV_per_Å2": 16.6}, {"to": "3 Si", "stretching_constant_eV_per_Å2": 10.3}], "C's_neighbours_in_the_pure_crystal": [{"to": "3 Si", "distance_Å": 1.88, "stretching_constant_eV_per_Å2": 10.3}, {"to": "1 Si", "distance_Å": 1.89, "stretching_constant_eV_per_Å2": 9.6}], "principal_stiffnesses_against_moving_that_atom_alone_eV_per_Å2": {"Ga": [14.9, 14.9, 24.0], "C in the pure crystal": [25.0, 25.5, 25.5]}}, "HSE06": {"mean_conductivity_at_300_K_without_free_carriers_W_per_m_K": {"pure": 454, "1e17 per cm³": 448, "1e18 per cm³": 411, "1e19 per cm³": 294, "1e20 per cm³": 136, "1e21 per cm³": 43.4}, "defects_per_cm3_that_lower_it_by": {"a tenth": 1.1e+18, "half": 2.6e+19}, "with_1e20_defects_per_cm3": {"fall_at_300_K_percent": 70, "added_thermal_resistivity_at_300_K_m_K_per_kW": 5.1, "conductivity_at_300_K_with_part_of_the_scattering_W_per_m_K": {"the change of mass alone": 205, "the change of the bonds alone": 175}, "other_conductivities_W_per_m_K": {"across c, at 300 K": {"pure": 482, "with_defects": 138}, "along c, at 300 K": {"pure": 396, "with_defects": 132}, "at 200 K": {"pure": 973, "with_defects": 207}, "at 400 K": {"pure": 287, "with_defects": 105}, "at 600 K": {"pure": 165, "with_defects": 76.1}, "with boundaries that limit free paths to 20 nm, at 300 K": {"pure": 33.0, "with_defects": 22.6}, "with boundaries that limit free paths to 100 nm, at 300 K": {"pure": 98.2, "with_defects": 42.8}, "with boundaries that limit free paths to 1000 nm, at 300 K": {"pure": 251, "with_defects": 66.8}}, "below_which_half_of_the_heat_is_carried_by_relaxation_times_at_300_K": {"frequency_THz": {"pure": 5.1}, "free_path_nm": {"pure": 820}}, "mean_scattering_rates_of_phonons_at_300_K_per_ns": {"2 THz": {"by_their_mass_alone": 0.34, "in_the_pure_crystal": 1.8}, "3 THz": {"in_the_pure_crystal": 6.0}, "4 THz": {"by_their_mass_alone": 9.7, "in_the_pure_crystal": 5.9}, "6 THz": {"in_the_pure_crystal": 20}, "8 THz": {"in_the_pure_crystal": 30}, "12 THz": {"by_their_mass_alone": 59, "in_the_pure_crystal": 91}}}, "lowest_resonance": {"frequency_THz": 4.1}, "the_guest's_neighbours": [{"to": "1 Si", "distance_Å": 2.16, "stretching_constant_eV_per_Å2": 17.1}, {"to": "2 Si", "stretching_constant_eV_per_Å2": 10.7}, {"to": "1 Si"}], "C's_neighbours_in_the_pure_crystal": [{"to": "3 Si", "distance_Å": 1.88, "stretching_constant_eV_per_Å2": 10.8}, {"to": "1 Si", "distance_Å": 1.89, "stretching_constant_eV_per_Å2": 10.1}], "principal_stiffnesses_against_moving_that_atom_alone_eV_per_Å2": {"Ga": [14.5, 14.8, 24.4], "C in the pure crystal": [25.8, 26.3, 26.3]}}, "PBEsol": {"mean_conductivity_at_300_K_without_free_carriers_W_per_m_K": {"pure": 415, "1e17 per cm³": 408, "1e18 per cm³": 371, "1e19 per cm³": 261, "1e20 per cm³": 117, "1e21 per cm³": 36.7}, "defects_per_cm3_that_lower_it_by": {"a tenth": 9.3e+17, "half": 2.3e+19}, "with_1e20_defects_per_cm3": {"fall_at_300_K_percent": 72, "added_thermal_resistivity_at_300_K_m_K_per_kW": 6.1, "conductivity_at_300_K_with_part_of_the_scattering_W_per_m_K": {"the change of mass alone": 189, "the change of the bonds alone": 146}, "other_conductivities_W_per_m_K": {"across c, at 300 K": {"pure": 440, "with_defects": 120}, "along c, at 300 K": {"pure": 363, "with_defects": 112}, "at 200 K": {"pure": 888, "with_defects": 174}, "at 400 K": {"pure": 262, "with_defects": 91.9}, "at 600 K": {"pure": 151, "with_defects": 66.9}, "with boundaries that limit free paths to 20 nm, at 300 K": {"pure": 31.6, "with_defects": 21.3}, "with boundaries that limit free paths to 100 nm, at 300 K": {"pure": 92.0, "with_defects": 39.3}, "with boundaries that limit free paths to 1000 nm, at 300 K": {"pure": 230, "with_defects": 59.9}}, "below_which_half_of_the_heat_is_carried_by_relaxation_times_at_300_K": {"frequency_THz": {"pure": 4.9}, "free_path_nm": {"pure": 850}}, "mean_scattering_rates_of_phonons_at_300_K_per_ns": {"2 THz": {"by_their_mass_alone": 0.4, "in_the_pure_crystal": 2.2}, "3 THz": {"by_their_mass_alone": 2.6, "in_the_pure_crystal": 6.0}, "4 THz": {"by_their_mass_alone": 12, "in_the_pure_crystal": 5.8}, "6 THz": {"in_the_pure_crystal": 23}, "8 THz": {"by_their_mass_alone": 90, "in_the_pure_crystal": 35}, "12 THz": {"by_their_mass_alone": 63, "in_the_pure_crystal": 100}}}, "lowest_resonance": {"frequency_THz": 3.9}, "the_guest's_neighbours": [{"to": "1 Si", "distance_Å": 2.17, "stretching_constant_eV_per_Å2": 14.6}, {"to": "2 Si", "stretching_constant_eV_per_Å2": 10.2}, {"to": "1 Si"}], "C's_neighbours_in_the_pure_crystal": [{"to": "3 Si", "distance_Å": 1.88, "stretching_constant_eV_per_Å2": 10.4}, {"to": "1 Si", "distance_Å": 1.9, "stretching_constant_eV_per_Å2": 9.7}], "principal_stiffnesses_against_moving_that_atom_alone_eV_per_Å2": {"Ga": [13.8, 14.6, 20.8], "C in the pure crystal": [23.9, 24.5, 24.5]}}}, "structure": {"host": {"cell_in_Å": {"r²SCAN": {"a": 3.076, "c": 10.071}, "HSE06": {"a": 3.069, "c": 10.048}, "PBEsol": {"a": 3.079, "c": 10.08}}, "sites_in_r²SCAN": [["Si", "2a", 0.0, 0.0, 0.0], ["Si", "2b", 0.3333, 0.6667, 0.25], ["C", "2a", 0.0, 0.0, 0.1874], ["C", "2b", 0.3333, 0.6667, 0.4381]], "starting_structure": "a calculated one from the Alexandria database"}, "the_guest's_place_in_r²SCAN_as_fractions_of_the_cell": [0.335, 0.668, 0.431], "nearby_atoms_in_r²SCAN_in_Å_from_the_guest_with_x_along_a_and_y_in_the_plane_of_a_and_b": [["Ga", 0.0, 0.0, 0.0], ["Si", 0.0, -0.01, -2.16], ["Si", -1.78, 1.03, 0.85], ["Si", 1.78, 1.02, 0.85], ["Si", 0.0, -2.06, 0.84], ["C", -1.56, 2.7, 0.07], ["C", 1.56, -2.7, 0.07], ["C", 3.12, 0.0, 0.07], ["C", 1.56, 2.7, 0.07], ["C", -3.12, 0.0, 0.07], ["C", -1.56, -2.7, 0.06], ["C", -1.59, 0.91, -2.55], ["C", 1.58, 0.91, -2.55], ["C", 0.0, -1.84, -2.56], ["C", 0.0, -1.82, 2.67], ["C", -1.57, 0.91, 2.67], ["C", 1.57, 0.91, 2.67]]}, "notes": {"on all the methods": ["These values are for this defect alone, spread at random, with no clusters or precipitates. The higher concentrations may be far more than the crystal can dissolve.", "A charged defect comes with free carriers or with other defects that balance its charge, and their own scattering is left out, as is any heat that carriers conduct. For a shallow dopant, the free carriers can scatter more than the dopant does.", "The charge's pull on the ions is included only within the supercell. In 16 tests in r²SCAN, carrying it on to 11 Å by Coulomb's law typically raised the added resistivity by about 10% (from −4 to +21%), so it's probably a little low here, unless other charges screen that pull. The rates at the lowest frequencies typically rose by half, and at most nearly threefold, while some others fell. In 56 more tests it moved the lowest resonance by over 10% in about a tenth, and at most by a factor of two.", "Scattering by the defect's spin, or by its hopping between equivalent distortions, is left out.", "In r²SCAN the defect has less symmetry in the small supercell than in the large one. So where HSE06 and PBEsol split neighbours or stiffnesses that are alike in r²SCAN, that's probably their small supercell's doing.", "Spin–orbit coupling is left out.", "In r²SCAN, the added resistivity at 1e20 per cm³ changes by 4.3% without the finest mesh of wavevectors, by relaxation times, and by 5.6% if the second neighbours' own force constants come from the strain alone.", "In the small supercell, one k-point leaves a force of up to 0.23 eV/Å in r²SCAN on the structure that was relaxed with several. So the defect feels its periodic images strongly there, and the other methods' differences from r²SCAN are less sure.", "The pure crystal's own force constants and scattering rates were calculated once beforehand, in 392 core-hours, which the runs below leave out.", "VASP prints its BRMIX warning once in a charged cell's first, rough run, since that starts from neutral atoms' density. That one is harmless."], "on HSE06": ["Left free, it lost some of the symmetry of r²SCAN's structure in the small supercell, but gained under 1 meV by that. The single k-point lacks that symmetry too and is the likely cause, so it was relaxed again with the symmetry held, and that is the structure used."], "on PBEsol": ["Its highest filled level lies only 0.29 eV below the lowest empty one of that spin. The force constants are sensitive to that gap, and phonons may also scatter by exciting the electrons, which is left out."]}, "run_times": ["r²SCAN relaxation in VASP, 4 runs (72 to 256 atoms): 283 to 6,376 s each on 32 vCPUs (AMD EPYC).", "r²SCAN relaxation in VASP (72 atoms): 482 s on 16 vCPUs (AMD EPYC).", "r²SCAN force constants in VASP, 3 runs (72 atoms): 451 to 3,221 s each on 16 vCPUs (AMD EPYC).", "the change in the force constants, and the supercell's stability, 4 runs: 2 to 3 s each on 4 vCPUs (AMD EPYC, Intel Xeon).", "r²SCAN force constants in VASP, 3 runs (256 atoms): 4,307 to 7,023 s each on 32 vCPUs (AMD EPYC, Intel Xeon).", "the change in the force constants, matched between the supercells, 3 runs: 2 s each on 4 vCPUs (AMD EPYC, Intel Xeon).", "the T-matrix, and the Boltzmann equation in phono3py, 3 runs: 272 to 337 s each on 16 vCPUs (AMD EPYC, Intel Xeon).", "the scattering's phase shifts, for any resonances, 3 runs: 67 to 74 s each on 16 vCPUs (Intel Xeon).", "HSE06 relaxation in VASP, 2 runs (72 atoms): 557 to 622 s each on 16 vCPUs (AMD EPYC, Intel Xeon).", "HSE06 single point, with the orbitals' phases, in VASP (72 atoms): 328 s on 16 vCPUs (Intel Xeon).", "HSE06 force constants in VASP, 3 runs (72 atoms): 1,900 to 2,494 s each on 16 vCPUs (AMD EPYC, Intel Xeon).", "PBEsol relaxation in VASP (72 atoms): 222 s on 16 vCPUs (AMD EPYC).", "PBEsol force constants in VASP (72 atoms): 1,245 s on 16 vCPUs (AMD EPYC)."]}